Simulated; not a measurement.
{"formula": "VPt6Au", "space_group": "P4/mmm", "property": "orbital make-up of the electronic states", "method": {"name": "r²SCAN, with Löwdin's projections of the states", "program": "our DFT code", "known_error": "In our tests on 61 crystals, our DFT code and VASP agreed within 0.05 eV on a centre and 1 point on a share nine times in ten, but another choice of orbitals often changes a share by 10 to 60% of itself, and typically moves a centre by 0.1 eV, or by 0.3 for an early metal's d and 0.7 for a metal's p."}, "notes": ["Our DFT code projects the states on free atoms' orbitals, made orthogonal by Löwdin's method, and our own script averages over energy, so counts and shares are approximate.", "A shell's centre is the mean energy of the middle 80% of its filled states, over all its element's atoms, and its marks are the means around their 10% and 90% points. Its count includes its share of the bonds, so a formally empty shell has one too.", "Energies are from the Fermi level, and states are counted down to −12 eV, or −17 for V 3d. A shell may have gaps between its marks, so its centre is a mean and needn't be a level. Weight in a distant band can pull a mark far out, and the centre too.", "Densities of states are of both spins, and are converged to about 5%, except beside narrow peaks and in dips. Those at the Fermi level are averaged over about 0.1 eV, so beside a steep edge they take in its tail.", "The rest of the states lies in shells that aren't named, such as most elements' outer s, or in no orbital, as between the atoms. Most metals' empty p shells aren't projected on, so their neighbours' counts and shares take in part of that weight.", "These states are calculated without spin–orbit coupling, which would split Au 5d and Pt 5d.", "The remaining notes are on the crystal's structure and ground state.", "r²SCAN can give a metal moments that are too large, or that the real one lacks, and can choose the wrong order."], "caution": "The crystal's structure or ground state is in some doubt; see the notes after the results.", "values": {"filled_shells": {"V 3d": {"electrons_per_atom": 3.7, "centre_eV": -2.46, "lower_mark_eV": -5.8, "upper_mark_eV": -0.3}, "Pt 5d": {"electrons_per_atom": 8.9, "centre_eV": -3.52, "lower_mark_eV": -6.2, "upper_mark_eV": -1.0}, "Au 5d": {"electrons_per_atom": 9.7, "centre_eV": -4.36, "lower_mark_eV": -6.4, "upper_mark_eV": -1.5}}, "states_at_the_fermi_level_per_eV_per_atom": 1.05, "mean_states_per_eV_per_atom_in_ranges_from_the_fermi_level": {"−1.5 to 0 eV": 1.02, "−0.3 to 0 eV": 1.07, "0 to 0.3 eV": 0.88, "0 to 1.5 eV": 0.72}, "shares_at_the_fermi_level_percent": {"Pt 5d": 72, "V 3d": 19, "Au 5d": 4, "the rest": 6}, "states_at_the_fermi_level_per_eV_per_atom_of_its_element": {"V 3d": 1.55, "Pt 5d": 1.0, "Au 5d": 0.32}}, "structure": {"cell": {"a": 3.918, "c": 7.937}, "sites": [["V", "1a", 0, 0, 0], ["Pt", "1c", 0.5, 0.5, 0], ["Pt", "1d", 0.5, 0.5, 0.5], ["Pt", "4i", 0, 0.5, 0.2362], ["Au", "1b", 0, 0, 0.5]], "relaxed_in": "r²SCAN", "starting_structure": "a calculated one from the Alexandria database"}, "ground_state": {"method": "r²SCAN", "program": "our DFT code", "energy_above_hull_meV_per_atom": 17, "magnetic_order": "antiferromagnetic", "kind_of_order_is_decided_in_this_method": false}, "notes_on_the_results": {"notes": ["Within 1.5 eV of the Fermi level the density of states, per eV and atom and averaged over about 0.1 eV, is highest (1.36) at the lower end of that range. Within 1.5 eV of the Fermi level it is lowest (0.51) at +0.55 eV.", "The remaining notes are on the crystal's structure and ground state.", "The magnetic order is undecided, since the lowest states are too close to rank with confidence."]}, "run_times": {"this_property": ["Our DFT code, r²SCAN single point with density of states (16 atoms, 7×7×7 k-mesh, 13×13×13 k-mesh for the density of states, spin-polarised): 2.6 min on 16 vCPUs (AMD EPYC)."]}}